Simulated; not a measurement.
{"formula": "C16H28CuN2O10S4", "space_group": "P-1", "property": "magnetic ground state among collinear orders", "method": {"name": "r²SCAN+rVV10", "program": "dft", "known_error": "On insulators without a U in our tests, it told rightly whether a magnet has a net moment or is an antiferromagnet in 124 of 135, missed measured ordered moments by 0.4 μB on average, and gave an order to 9 of 22 that really have none. Its competing phases and elements may have used any of our builds. Put on one zero, their energies agreed within 0.13 meV per atom in nine of ten, but about one magnetic run in fifty ended in another state."}, "notes": ["The moments are spins alone, and a site's is that within a sphere whose radius is about 0.4 of its atom's shortest bond.", "A label such as S1 counts that element's sites, in the structure's order.", "Without a U, the gap in r²SCAN+rVV10 of a compound with moments on an open d shell can be several times too narrow."], "caution": "Some of these results are doubtful; see the notes after them.", "structure": {"cell": {"a": 5.978, "b": 8.368, "c": 12.466, "alpha": 104.36, "beta": 95.11, "gamma": 107.19}, "sites": [["N", "2i", 0.2644, 0.3694, 0.817], ["H", "2i", -0.0088, 0.4361, 0.7433], ["H", "2i", -0.0077, 0.0589, 0.6737], ["H", "2i", 0.0015, 0.6614, 0.6465], ["H", "2i", 0.0985, 0.7177, 0.1801], ["H", "2i", 0.1045, 0.3456, 0.5539], ["H", "2i", 0.1044, 0.1312, 0.4962], ["H", "2i", 0.2188, 0.8684, 0.3876], ["H", "2i", 0.2036, 0.8261, 0.7302], ["H", "2i", 0.3, 0.4685, 0.8922], ["H", "2i", 0.2941, 0.2651, 0.8392], ["H", "2i", 0.3399, 0.7448, 0.5825], ["H", "2i", 0.384, 0.5376, 0.207], ["H", "2i", 0.417, 0.547, 0.7301], ["H", "2i", 0.4189, 0.1696, 0.651], ["Cu", "1a", 0, 0, 0], ["C", "2i", 0.0334, 0.8272, 0.3472], ["C", "2i", 0.0136, 0.3193, 0.7601], ["C", "2i", 0.134, 0.233, 0.5748], ["C", "2i", 0.3095, 0.7589, 0.0248], ["C", "2i", 0.3923, 0.2864, 0.6344], ["C", "2i", 0.434, 0.657, 0.4407], ["C", "2i", 0.4399, 0.9323, 0.1186], ["C", "2i", 0.4389, 0.4289, 0.7447], ["O", "2i", 0.1721, 0.7187, 0.6697], ["O", "2i", 0.2829, 0.5124, 0.4165], ["O", "2i", 0.3677, 0.0563, 0.8284], ["O", "2i", 0.4045, 0.6453, 0.0142], ["O", "2i", 0.4621, 0.7818, 0.5338], ["S", "2i", 0.0422, 0.7319, 0.9471], ["S", "2i", 0.3105, 0.0913, 0.1455]], "relaxed_in": "r²SCAN+rVV10", "starting_structure": "a measured one from the Crystallography Open Database"}, "values": {"magnetic_order": "ferromagnetic", "kind_of_order_is_decided_in_this_method": false, "net_moment_μB_per_formula_unit": 1.0, "magnetisation_T": 0.021, "site_moments_μB": {"Cu": 0.41, "S1": 0.05, "S2": 0.06}, "list_of_orders": [{"order": "spins opposed in all of the Cu–Cu pairs at 5.98 Å, all at 8.37 Å and all at 12.47 Å", "energy_meV_per_magnetic_atom": -0.5}, {"order": "spins opposed in all of the Cu–Cu pairs at 5.98 Å, all at 8.37 Å and none at 12.47 Å", "energy_meV_per_magnetic_atom": -0.5}, {"order": "spins opposed in none of the Cu–Cu pairs at 5.98 Å, all at 8.37 Å and none at 12.47 Å", "energy_meV_per_magnetic_atom": -0.4}, {"order": "spins opposed in none of the Cu–Cu pairs at 5.98 Å, all at 8.37 Å and all at 12.47 Å", "energy_meV_per_magnetic_atom": -0.4}, {"order": "parallel spins", "energy_meV_per_magnetic_atom": 0}]}, "ground_state": {"method": "r²SCAN+rVV10", "program": "dft", "energy_above_hull_meV_per_atom": 136}, "notes_on_the_results": {"notes": ["By their coarse meshes of k-points, the list's energies can be several meV off.", "The lowest orders that were compared lie within 1 meV per magnetic atom of each other, so in this method the crystal would order only below about 10 K, if at all, unless other pairs of spins couple more strongly.", "Its volume ends 6% smaller than in the measured structure from which it began. The calculation leaves out thermal and zero-point expansion.", "The magnetic order is undecided, since the lowest states are too close to rank with confidence. One of them has opposed spins and no net moment, and the values are for another.", "No state is clearly lower than this one, of those found from nine collinear starts. The list's distances and energies, per Cu, are from rougher runs with fewer k-points, on the structure relaxed from parallel spins. With the full k-points, and relaxed only where that promised a gain, the best other state lies 0.5 meV per Cu lower. That is so slight that parallel spins are shown by convention. The list leaves out further states, from −0.1 up."]}}